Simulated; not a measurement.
{"series": "Core levels after adsorption of the compounds SiX4 on bare RuAl(110)", "what_changes": "the ligands", "about": "These values are gathered from the members' own records, and the series may have further members that aren't given here. A pair of members is compared in the methods that have both. The methods disagree on it if two put it in opposite orders, each by more than any stated margin, and it's otherwise too close to tell if one is within that margin. Signs are counted likewise. A percentage is null where the mean size is within the margin. Agreement between methods doesn't show that they're right.", "quantities": [{"quantity": "Si 2p3/2 binding energy from the Fermi level, in eV", "methods_and_checks": ["Plane-wave PAW DFT in VASP 6.6.1, as the difference of total energies with and without a core hole, corrected on a surface for the hole's periodic images. Each functional takes the same structure, which r²SCAN+rVV10 in our DFT code relaxed, mostly from a learned potential's proposal. Each element's binding energies are tied to one measured line, so the functionals' agreement on their size shows little, and it's their changes between members that test them. The runs have a frozen core, and on our test molecules r²SCAN's 2p shifts of Al, Si, P and S were on average 6 to 7% larger than all-electron PySCF's, by up to 0.6 eV, and some metals' were off by as large a share or more. A small shift whose initial- and final-state parts nearly cancel can be off by a larger one. A member with unlike atoms of an element gives the sort that its note names. Unless the quantity names an element, that atom can be of another element from one member to the next, as the one that binds comes first. Outside metals each face has its own zero, its vacuum level, so a change of binding energy between faces includes that of their potentials, and spectra wouldn't show it as it stands. Members can differ in their site and coverage, and their own records have the known errors."], "members": [{"member": "SiF4", "note": "2p3/2 of Si in SiF4, bonded to 4 F, and to 2 Ru of the surface; its own record has a doubt; its sort is unchecked against measurements", "r²SCAN": 101.87, "RPBE": 101.79, "PBEsol": 101.76}, {"member": "SiCl4", "note": "2p3/2 of Si in SiCl4, bonded to 4 Cl; its sort is unchecked against measurements", "r²SCAN": 103.48, "RPBE": 103.17, "PBEsol": 103.15}, {"member": "SiBr4", "note": "2p3/2 of Si in SiBr4, bonded to 4 Br; its sort is unchecked against measurements", "r²SCAN": 102.4, "RPBE": 102.16, "PBEsol": 102.22}, {"member": "SiI4", "note": "2p3/2 of Si in SiI4, bonded to 4 I, and to Al of the surface; its sort is unchecked against measurements", "r²SCAN": 100.39, "RPBE": 100.4, "PBEsol": 100.5}, {"member": "SiMe4", "note": "2p3/2 of Si in SiMe4, bonded to 4 C; its own record has a doubt; its sort is unchecked against measurements. With a hole in every cell the work function is under 2 eV, so the species probably draws too many electrons.", "r²SCAN": 100.32, "RPBE": 100.33, "PBEsol": 100.29}, {"member": "Si(OEt)4", "note": "2p3/2 of Si in Si(OEt)4, bonded to 4 O, and to Ru of the surface; its sort is unchecked against measurements", "r²SCAN": 101.27, "RPBE": 101.23, "PBEsol": 101.21}], "agreement": {"margin": 0.1, "all methods": {"on_each_member's_sign": {"agree": 6, "disagree": 0}, "on_each_pair's_order": {"agree": 14, "disagree": 0, "too_close_to_tell": 1}}, "RPBE against r²SCAN": {"on_each_member's_sign": {"agree": 6, "disagree": 0}, "on_each_pair's_order": {"agree": 14, "disagree": 0, "too_close_to_tell": 1}, "mean_difference": -0.108, "mean_absolute_difference_as_percent_of_the_mean_size": 0.1, "mean_absolute_difference_in_changes_between_members_as_percent_of_their_mean_size": 10.7}, "PBEsol against r²SCAN": {"on_each_member's_sign": {"agree": 6, "disagree": 0}, "on_each_pair's_order": {"agree": 14, "disagree": 0, "too_close_to_tell": 1}, "mean_difference": -0.1, "mean_absolute_difference_as_percent_of_the_mean_size": 0.1, "mean_absolute_difference_in_changes_between_members_as_percent_of_their_mean_size": 12.0}}}, {"quantity": "shift of the named atom's line from the free molecule's, in eV", "methods_and_checks": ["Plane-wave PAW DFT in VASP 6.6.1, as the difference of total energies with and without a core hole, corrected on a surface for the hole's periodic images. Each functional takes the same structure, which r²SCAN+rVV10 in our DFT code relaxed, mostly from a learned potential's proposal. Each element's binding energies are tied to one measured line, so the functionals' agreement on their size shows little, and it's their changes between members that test them. The runs have a frozen core, and on our test molecules r²SCAN's 2p shifts of Al, Si, P and S were on average 6 to 7% larger than all-electron PySCF's, by up to 0.6 eV, and some metals' were off by as large a share or more. A small shift whose initial- and final-state parts nearly cancel can be off by a larger one. A member with unlike atoms of an element gives the sort that its note names. Unless the quantity names an element, that atom can be of another element from one member to the next, as the one that binds comes first. Outside metals each face has its own zero, its vacuum level, so a change of binding energy between faces includes that of their potentials, and spectra wouldn't show it as it stands. Members can differ in their site and coverage, and their own records have the known errors."], "members": [{"member": "SiF4", "note": "2p3/2 of Si in SiF4, bonded to 4 F, and to 2 Ru of the surface; counted from free SiF4's Si bonded to 4 F; its own record has a doubt; its sort is unchecked against measurements", "r²SCAN": -5.25, "RPBE": -5.17, "PBEsol": -5.04}, {"member": "SiCl4", "note": "2p3/2 of Si in SiCl4, bonded to 4 Cl; counted from free SiCl4's Si bonded to 4 Cl; its sort is unchecked against measurements", "r²SCAN": -1.98, "RPBE": -2.16, "PBEsol": -2.03}, {"member": "SiBr4", "note": "2p3/2 of Si in SiBr4, bonded to 4 Br; counted from free SiBr4's Si bonded to 4 Br; its sort is unchecked against measurements", "r²SCAN": -2.51, "RPBE": -2.59, "PBEsol": -2.46}, {"member": "SiI4", "note": "2p3/2 of Si in SiI4, bonded to 4 I, and to Al of the surface; counted from free SiI4's Si bonded to 4 I; its sort is unchecked against measurements", "r²SCAN": -3.65, "RPBE": -3.53, "PBEsol": -3.41}, {"member": "SiMe4", "note": "2p3/2 of Si in SiMe4, bonded to 4 C; counted from free SiMe4's Si bonded to 4 C; its own record has a doubt; its sort is unchecked against measurements. With a hole in every cell the work function is under 2 eV, so the species probably draws too many electrons.", "r²SCAN": -0.63, "RPBE": -0.73, "PBEsol": -0.65}, {"member": "Si(OEt)4", "note": "2p3/2 of Si in Si(OEt)4, bonded to 4 O, and to Ru of the surface; counted from free Si(OEt)4's Si bonded to 4 O; its sort is unchecked against measurements", "r²SCAN": -1.48, "RPBE": -1.49, "PBEsol": -1.35}], "agreement": {"margin": 0.1, "all methods": {"on_each_member's_sign": {"agree": 6, "disagree": 0}, "on_each_pair's_order": {"agree": 15, "disagree": 0}}, "RPBE against r²SCAN": {"on_each_member's_sign": {"agree": 6, "disagree": 0}, "on_each_pair's_order": {"agree": 15, "disagree": 0}, "mean_difference": -0.0283, "mean_absolute_difference_as_percent_of_the_mean_size": 3.7, "mean_absolute_difference_in_changes_between_members_as_percent_of_their_mean_size": 7.0}, "PBEsol against r²SCAN": {"on_each_member's_sign": {"agree": 6, "disagree": 0}, "on_each_pair's_order": {"agree": 15, "disagree": 0}, "mean_difference": 0.0933, "mean_absolute_difference_as_percent_of_the_mean_size": 4.5, "mean_absolute_difference_in_changes_between_members_as_percent_of_their_mean_size": 7.4}}}, {"quantity": "shift from the substrate's own line, of a surface atom that the species has changed, in eV", "methods_and_checks": ["Plane-wave PAW DFT in VASP 6.6.1, as the difference of total energies with and without a core hole, corrected on a surface for the hole's periodic images. Each functional takes the same structure, which r²SCAN+rVV10 in our DFT code relaxed, mostly from a learned potential's proposal. Each element's binding energies are tied to one measured line, so the functionals' agreement on their size shows little, and it's their changes between members that test them. The runs have a frozen core, and on our test molecules r²SCAN's 2p shifts of Al, Si, P and S were on average 6 to 7% larger than all-electron PySCF's, by up to 0.6 eV, and some metals' were off by as large a share or more. A small shift whose initial- and final-state parts nearly cancel can be off by a larger one. A member with unlike atoms of an element gives the sort that its note names. Unless the quantity names an element, that atom can be of another element from one member to the next, as the one that binds comes first. Outside metals each face has its own zero, its vacuum level, so a change of binding energy between faces includes that of their potentials, and spectra wouldn't show it as it stands. Members can differ in their site and coverage, and their own records have the known errors."], "members": [{"member": "SiF4", "note": "3d5/2 of surface Ru bonded to 6 Al and 4 Ru, and to F and Si of the species; its own record has a doubt; its sort is unchecked against measurements", "r²SCAN": -0.1, "RPBE": -0.11, "PBEsol": -0.08}, {"member": "SiCl4", "note": "3d5/2 of surface Ru bonded to 6 Al and 4 Ru, and to Cl of the species; its sort is unchecked against measurements", "r²SCAN": -0.01, "RPBE": -0.02, "PBEsol": 0.0}, {"member": "SiBr4", "note": "3d5/2 of surface Ru bonded to 6 Al and 4 Ru, and to Br of the species; its sort is unchecked against measurements", "r²SCAN": 0.02, "RPBE": 0.01, "PBEsol": 0.03}, {"member": "SiI4", "note": "3d5/2 of surface Ru bonded to 6 Al and 4 Ru, and to I of the species; its sort is unchecked against measurements", "r²SCAN": -0.03, "RPBE": -0.03, "PBEsol": -0.01}, {"member": "SiMe4", "note": "3d5/2 of surface Ru bonded to H, 6 Al and 4 Ru; its sort is unchecked against measurements", "r²SCAN": -0.07, "RPBE": -0.08, "PBEsol": -0.05}, {"member": "Si(OEt)4", "note": "3d5/2 of surface Ru bonded to 6 Al and 4 Ru, and to O of the species; its sort is unchecked against measurements", "r²SCAN": 0.05, "RPBE": 0.04, "PBEsol": 0.06}], "agreement": {"margin": 0.1, "all methods": {"on_each_member's_sign": {"agree": 0, "disagree": 0, "too_close_to_tell": 6}, "on_each_pair's_order": {"agree": 3, "disagree": 0, "too_close_to_tell": 12}}, "RPBE against r²SCAN": {"on_each_member's_sign": {"agree": 0, "disagree": 0, "too_close_to_tell": 6}, "on_each_pair's_order": {"agree": 3, "disagree": 0, "too_close_to_tell": 12}, "mean_difference": -0.00833, "mean_absolute_difference_as_percent_of_the_mean_size": null, "mean_absolute_difference_in_changes_between_members_as_percent_of_their_mean_size": null}, "PBEsol against r²SCAN": {"on_each_member's_sign": {"agree": 0, "disagree": 0, "too_close_to_tell": 6}, "on_each_pair's_order": {"agree": 3, "disagree": 0, "too_close_to_tell": 12}, "mean_difference": 0.015, "mean_absolute_difference_as_percent_of_the_mean_size": null, "mean_absolute_difference_in_changes_between_members_as_percent_of_their_mean_size": null}}}, {"quantity": "C 1s binding energy from the Fermi level, in eV", "methods_and_checks": ["Plane-wave PAW DFT in VASP 6.6.1, as the difference of total energies with and without a core hole, corrected on a surface for the hole's periodic images. Each functional takes the same structure, which r²SCAN+rVV10 in our DFT code relaxed, mostly from a learned potential's proposal. Each element's binding energies are tied to one measured line, so the functionals' agreement on their size shows little, and it's their changes between members that test them. The runs have a frozen core, and on our test molecules r²SCAN's 2p shifts of Al, Si, P and S were on average 6 to 7% larger than all-electron PySCF's, by up to 0.6 eV, and some metals' were off by as large a share or more. A small shift whose initial- and final-state parts nearly cancel can be off by a larger one. A member with unlike atoms of an element gives the sort that its note names. Unless the quantity names an element, that atom can be of another element from one member to the next, as the one that binds comes first. Outside metals each face has its own zero, its vacuum level, so a change of binding energy between faces includes that of their potentials, and spectra wouldn't show it as it stands. Members can differ in their site and coverage, and their own records have the known errors."], "members": [{"member": "SiMe4", "note": "1s of C in SiMe4, bonded to 3 H and Si; its own record has a doubt; its sort is unchecked against measurements. With a hole in every cell the work function is under 2 eV, so the species probably draws too many electrons.", "r²SCAN": 284.91, "RPBE": 284.86, "PBEsol": 284.84}, {"member": "Si(OEt)4", "note": "1s of C in Si(OEt)4, bonded to 2 H, O and C; its sort is unchecked against measurements", "r²SCAN": 286.16, "RPBE": 286.08, "PBEsol": 286.07}], "agreement": {"margin": 0.1, "all methods": {"on_each_member's_sign": {"agree": 2, "disagree": 0}, "on_each_pair's_order": {"agree": 1, "disagree": 0}}, "RPBE against r²SCAN": {"on_each_member's_sign": {"agree": 2, "disagree": 0}, "on_each_pair's_order": {"agree": 1, "disagree": 0}, "mean_difference": -0.065, "mean_absolute_difference_as_percent_of_the_mean_size": 0.0, "mean_absolute_difference_in_changes_between_members_as_percent_of_their_mean_size": 2.4}, "PBEsol against r²SCAN": {"on_each_member's_sign": {"agree": 2, "disagree": 0}, "on_each_pair's_order": {"agree": 1, "disagree": 0}, "mean_difference": -0.08, "mean_absolute_difference_as_percent_of_the_mean_size": 0.0, "mean_absolute_difference_in_changes_between_members_as_percent_of_their_mean_size": 1.6}}}]}